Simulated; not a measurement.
{"formula": "CaCo2O4", "space_group": "Pnma", "property": "point defect", "of": {"defect": "Ca vacancy"}, "method": {"name": "HSE06 supercell at one k-point, with the atoms held where r²SCAN left them after a search in PBEsol, and corrected for its size", "program": "VASP 6.6.1, with our DFT code for the band gap and the permittivities, and pydefect 0.10.1 for the correction"}, "notes": ["Charges from +2 to −2 were calculated, in a supercell of 112 atoms whose images lie 10.5 Å apart. There, at one mean-value k-point, away from Γ, VASP relaxed 40 defect structures with PBEsol, and then, with r²SCAN, the best at each charge that the defect held. A relaxation stops, often at its first step in the second functional, once it is predicted to gain under 4 meV more in the first or 8 meV in the second, and that gain is counted. One that runs out of steps may have up to 50 meV left. The size correction (after Kumagai and Oba) uses a static permittivity of 11.4 to 11.6 by axis.", "At a charge of 0 or above, the vacancy's holes can bond the anions around it in many ways. So further starting structures brought those anions together, or moved one towards the empty site. The most promising new structures, if any, were also relaxed in r²SCAN, and count where it finds them clearly lower. A still lower one isn't ruled out.", "HSE06 may make the gap of a non-magnetic compound of Co far too wide, as it does pyrite's by over 1 eV, so levels may lie nearer one edge or both than is given.", "The remaining notes are on the crystal's structure and ground state.", "A real form can lie above another if it is made at high pressure or temperature. DFT can also misrank two forms, as r²SCAN puts rutile above anatase, and hcp Co above bcc.", "The gap in r²SCAN is typically 20 to 30% too narrow, by our tests."], "caution": "Some of these results are doubtful; see the notes after them.", "structure": {"cell": {"a": 8.763, "b": 2.899, "c": 10.244}, "sites": [["Ca", "4c", 0.2385, 0.25, 0.1638], ["Co", "4c", 0.056, 0.25, 0.3883], ["Co", "4c", 0.0844, 0.25, 0.9024], ["O", "4c", 0.0804, 0.25, 0.5719], ["O", "4c", 0.3026, 0.25, 0.8453], ["O", "4c", 0.3862, 0.25, 0.5235], ["O", "4c", 0.4681, 0.25, 0.288]], "relaxed_in": "r²SCAN", "starting_structure": "a calculated one from the Materials Project"}, "values": {"host_band_gap_eV": 3.56, "stable_charges": null, "transition_levels": [{"charges": "0/-2", "above_valence_band_eV": null, "below_conduction_band_eV": null}]}, "ground_state": {"method": "r²SCAN", "program": "our DFT code", "energy_above_hull_meV_per_atom": 34, "magnetic_order": "none"}, "notes_on_the_results": {"notes": ["VASP then ran HSE06 on two of the defect's structures and on the perfect cell, with the atoms held. Those are the states that were stable in r²SCAN or might become so, and the hybrid hasn't tested any other charge. The valence-band top is the perfect cell's highest level, moved by r²SCAN's step from its k-point to the true top, and the gap of 3.6 eV is HSE06's by our DFT code.", "The study in r²SCAN has these doubts. A separate search, for the crystal's doping limits, found this defect lower, with a formation energy at the valence-band top of 2.97 eV at a charge of −1. So which charges are stable isn't settled, nor is any level or energy that this undercuts. Whether a charge more positive than −1 is stable isn't known, since that turns on an energy that this method can't give. The hybrid ran only on its structures, so a level beside a charge of 0, −1 and −2 isn't settled here either.", "As the Fermi level rises through the gap, the defect's charge seems to go from 0 to −2. (0/−2) isn't settled: at a charge of −1, the search for a trapped hole found only one that has at most a quarter of its orbital on any one atom, and whose depth this method can't give. Such a carrier can still be a small polaron that one atom shares with its neighbours. By r²SCAN or r²SCAN+rVV10, with the self-interaction taken out, most that we examined had over two thirds of their orbital on seven atoms. Whatever that state's energy, the charges 0 and −2 cross 0.91 eV above the valence-band top and 2.65 eV below the conduction-band bottom. The charge of 0 may not be stable at all, since the state at a charge of −1 may lie lower. No positive state was found to be stable in the gap.", "Counting from the valence-band top, the study from r²SCAN's energies, in the same gap, has (0/−2) unsettled at 1.96 eV. Not all of that study's levels are settled.", "At a charge of −2, its 8 nearest O (at first 2.32 to 2.42 Å away) move about 0.05 Å outwards, and its nearest Co (at first 2.80 Å away) moves about 0.05 Å inwards. At a charge of 0, with two unpaired electrons and 66% of the atoms' spin on two O and three Co, its 8 nearest O (at first 2.32 to 2.42 Å away) move about 0.05 Å outwards, and its nearest Co (at first 2.80 Å away) moves about 0.05 Å inwards.", "At a charge of 0, HSE06 leaves a force of 0.9 eV/Å, net of any in the perfect cell, on an atom, so that state might gain up to some tenths of an eV by relaxing.", "Each charge's spin was chosen at a k-point that splits degenerate levels, and in PBEsol unless another came close there, so a higher one may be the true one. The host's Co may turn high-spin beside a defect, which wasn't sought, so lower states may have been missed.", "The remaining notes are on the crystal's structure and ground state.", "The crystal lies 34 meV per atom above another structure of this formula, one from the Materials Project in space group Pmmn."], "on_the_method": {"known_error": "This sort of defect wasn't checked systematically, but donors' levels deeper than 0.1 eV were 0.3 eV from measured ones on average, and anion vacancies' 0.5 eV."}}, "run_times": {"this_property": ["Our DFT code, r²SCAN single point (28 atoms, 40 k-points): 13 s on 4 vCPUs (AMD EPYC).", "Our DFT code, HSE06 single point with band energies (28 atoms, 81 k-points, bands at 4 k-points): 5.1 min on 16 vCPUs (AMD EPYC).", "Our DFT code, r²SCAN single point with band energies (28 atoms, 108 k-points, bands at 4 k-points): 30 s on 4 vCPUs (AMD EPYC).", "Our DFT code, r²SCAN DFPT Γ-point phonons, permittivity and Born charges with their ground state (28 atoms, 108 k-points, further k-points of its own for the field's response): 1.9 min on 16 vCPUs (AMD EPYC).", "pydefect, finite-size charge corrections, 34 runs: 2 to 4 s each on 4 vCPUs (AMD EPYC), summing to 1.7 min.", "Its runs, timed or not, include those on the perfect crystal, and the semilocal search for the defect's structures."]}}